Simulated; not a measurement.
{"subject": "A step of wet etching: the Al–O bond of AlF₂(H₂O)–OAl(OH)₂(H₂O), attacked in water by water, with 3 further water molecules", "context": "The cluster is a free molecule that stands for one site of Al₂O₃, with no lattice to hold it. A metal starts with at most four neighbours here, fewer than it has in many solids, and so may react far more easily than its film. Its levels include its uptake of water, which is taken to be fast, so they aren't like for like with a nonmetal's. It can take up only the case's own few waters, which it shares with any second metal, so it may still have too few. The etchant is met in rinses and every aqueous bath. Clusters and etchants are crossed systematically, so this needn't be a workable etch, and one step's rate isn't a film's etch rate.", "cluster_smiles": "[OH][Al]([OH])(<-[OH2])[O:2][Al:1](<-[OH2])([F])[F]", "etchant_smiles": "[OH2:3]", "numbered_atoms": "1 is the centre, 2 leaves it, and 3 or an atom like it attacks. Protons on N, O, S and halogens are free to move, so the names are of the starting forms.", "total_charge": 0, "method": {"search": "A learned potential (OrbMol-v2), with a correction for the solvent that we fitted to DFT, searched at random for the complexes, intermediates and saddles, with protons passing directly or by way of the other molecules. It kept only paths on which the named etchant breaks the named bond, though a water may bind the centre too, and which leave the cluster's other bonds whole. So an attack by another of the molecules, on another bond or on a capping group may be faster. It also left out structures with a further bridge to a metal, which can be much lower. Most of that search ran on a quicker network that we taught to copy the potential, which then refined the lowest. A second search tried more of the waters on each metal, and other ways of sharing them and their protons, at the minima and saddles of the likelier paths, and a third did so again at those that then seemed to decide the barrier. DFT converged those that seemed clearly lower, and ωB97M-V chose among them. B3LYP-D4 binds each of a metal's ligands about 10 kJ/mol more weakly than ωB97M-V. That, and its liking for H₃O⁺, were then allowed for in choosing those forms, the paths and the side wells. All structures are closed shells, so no path by way of radicals, or of the solid's own electrons and holes, was searched.", "structures_and_vibrations": "B3LYP-D4 in PySCF, in a C-PCM continuum of water with SMD's radii (but at least 2 Å for metals), then converged the lowest candidates, followed each saddle downhill to both its ends by relaxations in short steps, and gave the vibrations, by differences of its forces. Its basis is def2-SVP on H to F, and def2-TZVP on heavier atoms without the main groups' f functions, with diffuse functions on N, chalcogens and halogens. Every structure, vibration and energy here is from DFT or beyond. ", "energies": "Final energies are single points by PySCF, in the def2-TZVPD basis with density fitting, in SMD's continuum of water at 25 °C, with SMD18's radii for Br and I and at least 2 Å for each metal. Elements past Kr have def2's scalar-relativistic core potentials, and there is no other relativity, no spin–orbit coupling and no counterpoise correction. The second continuum is C-PCM, with 1.2 times the van der Waals radii (1.32 Å for H, and at least 2.4 Å for metals) and no surface tensions. The values in a vacuum are on the same structures. There most ions with two or more negative charges don't bind their last electrons, which only the basis holds in. CCSD(T) is a composite estimate of its basis limit in a vacuum, with ωB97M-V's solvation energy added: Hartree–Fock in quadruple zeta, MP2's correlation extrapolated from triple and quadruple zeta (both by PySCF), and Psi4's DLPNO-CCSD(T) less its local MP2 in triple zeta, with its normal cut-offs, but for a tight one on pairs and looser ones on triples. The bases are jun-cc-pV(n+d)Z for H, B to F and Al to Cl, cc-pwCVnZ for the d block, and aug-cc-pwCVnZ less its highest diffuse shell for the heavier p block, with core potentials from Cu on. The d block's outer cores and the heavier p block's d shells are correlated, and other cores are frozen. On 14 small reactions of ours, the local approximation was 0.014 eV (0.6% of their mean size) from canonical CCSD(T) on average, and at most 0.04 eV (3%), and bound every complex a little too weakly.", "charges_and_bond_orders": "Charges, Wiberg's bond orders (both in intrinsic atomic orbitals) and frontier levels are ωB97M-V's in SMD. Atoms are numbered by their lines in that point's own structure, and angles are in degrees.", "free_energies": "A free energy adds to each method's energy the zero-point and thermal terms of a rigid rotor and harmonic oscillator, with Grimme's free-rotor entropy for soft modes, at 1 mol/L. Each state is the lowest arrangement that was found for it, with no symmetry number or entropy of conformers, so values are for one bond. Changes of conformer and of hydrogen bonds, the moves of protons away from an intermediate's centre or within the reactants' and products' complexes, and a metal's uptake of water are all taken to be fast.", "barriers_and_rates": "The barrier is the largest rise in free energy along the path, from the separate reactants, their complex, or any intermediate that is reached before that rise's top. B3LYP-D4, with estimated thermal terms, judges which minima off the path are so reached. But where such a minimum seemed deep enough to raise the barrier, and its way in lay within about 30 kJ/mol of that top, ωB97M-V at 25 °C settles it for all methods. Every method's barrier is along the path that is lowest by ωB97M-V, which needn't be its own lowest. Rates are Eyring's, with no tunnelling or recrossing. The continuum is that of pure water at 25 °C at every temperature, which is a rough stand-in for a hot or concentrated bath, and its own entropy is counted in the energy. Bringing molecules together costs a gas's entropy here, so a barrier from the separate reactants probably grows too fast with temperature, by roughly 15 kJ/mol in 100 K, and these rates give no reliable activation energy."}, "known_errors": "These calculations missed their check against measurements, in every method. On 31 measured rates of molecules in water, ωB97M-V's barriers are 13 kJ/mol (17%) off on average, which is over a hundredfold in rate. It orders 49 of 53 clearly different pairs of molecules' rates rightly, but its differences are about as far off as the measured ones are large. Against 19 etch rates of Si, Ge and their compounds, each taken as one site's barrier, it's 27 kJ/mol (30%) off, and orders only 16 of 21 clear pairs rightly, so it doesn't predict selectivities. Its 22 activation energies are 30 kJ/mol (51%) too low on average. No molecule tested an oxidation, fluoride's attack on Si, or any bond of Si or Ge but Si–O, and nothing tested HfO₂, ZrO₂, a low-k film or any III–V compound but AlN. For metals, ωB97M-V's barriers are 15 kJ/mol (29%) too low on average for eight exchanges on dissolved Al and Ga. Against nine etch rates of metals' oxides they are 44 (54%) too low, and order only 8 of 14 clear pairs rightly. In our own tests, three new searches in place of the one, with an earlier and less thorough way of following them up, moved 102 barriers by 4 kJ/mol (6%) on average, 13 of them by over 10, and by at most 26. Converging and vibrating the structures again in a triple-zeta basis on every atom moved 21 smaller cases' barriers by 1.2 kJ/mol (1.4%) on average, and by at most 4. The forces leave out the grid's response. Adding it, on a finer grid, moved 34 structures' free energies by 0.3 kJ/mol on average (0.4% of a typical barrier), and by at most 3.", "separate_reactants": {"about": "The zero of every level is the cluster alone at 1 mol/L, and the etchant together with its waters at 13.8 mol/L, which is pure water's 55.3 shared among such clusters, each in the continuum. The cluster's form has OH(Al) and OH(Al)(Al) in place of the named form's O(Al)(Al) and OH₂(Al), since none was found that is clearly lower by ωB97M-V. Its metal has taken up no more water there, so the other levels include any that it then binds.", "cluster": {"centre": "Al6", "centre's_charge": 1.68, "centre's_neighbours": [{"atoms": "Al6–O5", "group": "OH(Al), which leaves", "length_ang": 1.817, "bond_order": 0.43, "charge": -0.9, "hydrogen_bonds_accepted": 0}, {"atoms": "Al6–O7", "group": "OH", "length_ang": 1.753, "bond_order": 0.56, "charge": -0.91, "hydrogen_bonds_accepted": 1, "angle_from_the_leaving_atom": 101}, {"atoms": "Al6–F8", "group": "F", "length_ang": 1.693, "bond_order": 0.57, "charge": -0.66, "hydrogen_bonds_accepted": 0, "angle_from_the_leaving_atom": 108}, {"atoms": "Al6–F9", "group": "F", "length_ang": 1.693, "bond_order": 0.57, "charge": -0.66, "hydrogen_bonds_accepted": 0, "angle_from_the_leaving_atom": 110}], "highest_filled_eV": -11.103, "lowest_empty_eV": 0.405}, "etchant_with_its_waters": {"molecules": "4 H₂O", "highest_filled_eV": -11.552}}, "mechanism": "hydrolysis, in which the metal's uptake of water isn't counted as a step of its own", "lowest_path_found": [{"point": "the reactants' complex", "molecules": "Al₂H₁₀O₇F₂ + 2 H₂O", "free_energy_at_25_C_kJ_per_mol": {"ωB97M-V": -40.5, "PBE0-D3(BJ)": -34.5, "r²SCAN-D4": -47.5, "LC-ωPBE-D3(BJ)": -38.2, "ωB97M-V in C-PCM": -57.1}, "energy_without_thermal_terms_by_ωB97M-V_kJ_per_mol": -105.7, "centre": "Al6", "centre's_charge": 1.52, "centre's_neighbours": [{"atoms": "Al6–O5", "group": "OH(Al), which leaves", "length_ang": 1.914, "bond_order": 0.36, "charge": -0.89, "hydrogen_bonds_accepted": 0}, {"atoms": "Al6–O7", "group": "OH₂", "length_ang": 1.967, "bond_order": 0.33, "charge": -0.73, "hydrogen_bonds_accepted": 0, "angle_from_the_leaving_atom": 88}, {"atoms": "Al6–F8", "group": "F", "length_ang": 1.77, "bond_order": 0.47, "charge": -0.7, "hydrogen_bonds_accepted": 0, "angle_from_the_leaving_atom": 88}, {"atoms": "Al6–F9", "group": "F", "length_ang": 1.759, "bond_order": 0.48, "charge": -0.7, "hydrogen_bonds_accepted": 0, "angle_from_the_leaving_atom": 176}, {"atoms": "Al6–O11", "group": "OH₂", "length_ang": 1.976, "bond_order": 0.34, "charge": -0.72, "hydrogen_bonds_accepted": 0, "angle_from_the_leaving_atom": 90}, {"atoms": "Al6–O12", "group": "OH₂", "length_ang": 1.963, "bond_order": 0.34, "charge": -0.72, "hydrogen_bonds_accepted": 0, "angle_from_the_leaving_atom": 89}]}, {"point": "saddle 1", "what": "Between the two ends of its descents, Al6–O5 breaks.", "unstable_mode_per_cm": "99i", "that_mode_mostly_changes": ["O5–Al6"], "free_energy_at_25_C_kJ_per_mol": {"ωB97M-V": 9.4, "PBE0-D3(BJ)": 12.8, "r²SCAN-D4": -1.3, "LC-ωPBE-D3(BJ)": 13.0, "ωB97M-V in C-PCM": -0.1}, "energy_without_thermal_terms_by_ωB97M-V_kJ_per_mol": -59.3, "centre": "Al6", "centre's_charge": 1.56, "centre's_neighbours": [{"atoms": "Al6–O5", "group": "OH(Al), which leaves", "length_ang": 2.815, "bond_order": 0.1, "charge": -0.9, "hydrogen_bonds_accepted": 1}, {"atoms": "Al6–O7", "group": "OH₂", "length_ang": 1.946, "bond_order": 0.36, "charge": -0.71, "hydrogen_bonds_accepted": 0, "angle_from_the_leaving_atom": 84}, {"atoms": "Al6–F8", "group": "F", "length_ang": 1.721, "bond_order": 0.53, "charge": -0.68, "hydrogen_bonds_accepted": 0, "angle_from_the_leaving_atom": 178}, {"atoms": "Al6–F9", "group": "F", "length_ang": 1.729, "bond_order": 0.51, "charge": -0.68, "hydrogen_bonds_accepted": 0, "angle_from_the_leaving_atom": 73}, {"atoms": "Al6–O10", "group": "OH₂", "length_ang": 1.87, "bond_order": 0.41, "charge": -0.75, "hydrogen_bonds_accepted": 0, "angle_from_the_leaving_atom": 76}, {"atoms": "Al6–O11", "group": "OH₂", "length_ang": 1.931, "bond_order": 0.37, "charge": -0.73, "hydrogen_bonds_accepted": 0, "angle_from_the_leaving_atom": 86}]}, {"point": "the products' complex", "molecules": "AlH₈O₄F₂⁺ + AlH₄O₄⁻ + H₂O", "free_energy_at_25_C_kJ_per_mol": {"ωB97M-V": -28.0, "PBE0-D3(BJ)": -21.7, "r²SCAN-D4": -38.1, "LC-ωPBE-D3(BJ)": -25.5, "ωB97M-V in C-PCM": -38.7}, "energy_without_thermal_terms_by_ωB97M-V_kJ_per_mol": -89.3, "centre": "Al6", "centre's_charge": 1.52, "centre's_neighbours": [{"atoms": "Al6–O5", "group": "OH(Al), which leaves", "length_ang": 3.963, "bond_order": 0, "charge": -0.93, "hydrogen_bonds_accepted": 1}, {"atoms": "Al6–O1", "group": "OH₂", "length_ang": 1.932, "bond_order": 0.36, "charge": -0.73, "hydrogen_bonds_accepted": 0}, {"atoms": "Al6–O7", "group": "OH₂", "length_ang": 1.987, "bond_order": 0.33, "charge": -0.71, "hydrogen_bonds_accepted": 0}, {"atoms": "Al6–F8", "group": "F", "length_ang": 1.784, "bond_order": 0.45, "charge": -0.66, "hydrogen_bonds_accepted": 1}, {"atoms": "Al6–F9", "group": "F", "length_ang": 1.764, "bond_order": 0.48, "charge": -0.7, "hydrogen_bonds_accepted": 0}, {"atoms": "Al6–O10", "group": "OH₂", "length_ang": 1.924, "bond_order": 0.37, "charge": -0.73, "hydrogen_bonds_accepted": 0}, {"atoms": "Al6–O11", "group": "OH₂", "length_ang": 1.946, "bond_order": 0.35, "charge": -0.73, "hydrogen_bonds_accepted": 0}], "imaginary_modes_counted_as_real_per_cm": ["5i"]}], "barrier": {"at_25_C_kJ_per_mol": {"ωB97M-V": 49.9, "PBE0-D3(BJ)": 47.3, "r²SCAN-D4": 46.2, "LC-ωPBE-D3(BJ)": 51.2, "ωB97M-V in C-PCM": 57.0}, "range_over_the_methods_kJ_per_mol": 10.8, "that_range_as_percent_of_ωB97M-V's_barrier": 22, "by_ωB97M-V_it_runs": "from the reactants' complex to saddle 1", "its_parts_by_ωB97M-V_kJ_per_mol": {"energy_in_a_vacuum": 48.3, "the_continuum": -1.8, "zero_point_energy": 0.0, "thermal_enthalpy": -3.2, "minus_T_times_entropy": 6.6}, "the_same_rise_by_the_structures'_B3LYP-D4_kJ_per_mol": 48.8}, "rates": [{"celsius": 25, "barrier_by_ωB97M-V_kJ_per_mol": 49.9, "log10_of_the_rate_per_second_in_pure_water": {"ωB97M-V": 4.0, "PBE0-D3(BJ)": 4.5, "r²SCAN-D4": 4.7, "LC-ωPBE-D3(BJ)": 3.8, "ωB97M-V in C-PCM": 2.8}}, {"celsius": 80, "barrier_by_ωB97M-V_kJ_per_mol": 51.2, "log10_of_the_rate_per_second_in_pure_water": {"ωB97M-V": 5.3, "PBE0-D3(BJ)": 5.7, "r²SCAN-D4": 5.9, "LC-ωPBE-D3(BJ)": 5.1, "ωB97M-V in C-PCM": 4.3}}, {"celsius": 160, "barrier_by_ωB97M-V_kJ_per_mol": 53.2, "log10_of_the_rate_per_second_in_pure_water": {"ωB97M-V": 6.5, "PBE0-D3(BJ)": 6.9, "r²SCAN-D4": 7.0, "LC-ωPBE-D3(BJ)": 6.4, "ωB97M-V in C-PCM": 5.7}}], "net_reaction": {"about": "That bond's reaction with the neutral reagent, between separate molecules in the continuum with no explicit water, each at 1 mol/L but for water, which is pure. The form of [OH][Al]([OH])(<-[OH2])[O][Al](<-[OH2])([F])[F] that is used has OH(Al) and OH(Al)(Al) in place of the named form's O(Al)(Al) and OH₂(Al), since none was found that is clearly lower by ωB97M-V. Against eight measured equilibria, ωB97M-V's net reactions are 28 kJ/mol (109%) too favourable for the four in which HF replaces a borate's OH, and 6 (47%) off on average for the rest.", "smiles": "O + [OH][Al]([OH])(<-[OH2])[O][Al](<-[OH2])([F])[F] >> [OH][Al](<-[OH2])([F])[F] + [OH][Al]([OH])([OH])<-[OH2]", "free_energy_at_25_C_kJ_per_mol": {"ωB97M-V": 35.0, "PBE0-D3(BJ)": 41.6, "r²SCAN-D4": 40.7, "LC-ωPBE-D3(BJ)": 38.9, "CCSD(T)": 34.4, "ωB97M-V in C-PCM": 44.2}, "energy_without_thermal_terms_by_ωB97M-V_kJ_per_mol": 63.4}, "starts_in_the_search": 12083, "series": ["MF₂(H₂O)–OM(OH)₂(H₂O), in which what changes is the element M", "AlF₂(H₂O)–OAl(OH)₂(H₂O) with each etchant"], "structures_ang": {"the separate cluster": ["O 0.246 2.043 1.744", "Al 0.892 0.700 0.873", "O 0.935 1.002 -0.944", "O 2.445 0.309 1.514", "O -0.216 -0.752 0.807", "Al -1.362 -1.384 -0.453", "O -0.749 -0.586 -1.889", "F -1.219 -3.070 -0.473", "F -2.950 -0.953 -0.053", "H -0.648 2.347 1.539", "H 0.955 1.908 -1.293", "H -0.199 -1.282 1.624", "H 2.963 -0.393 1.098", "H -1.347 -0.319 -2.601", "H 0.253 0.431 -1.492"], "the reactants' complex": ["O -0.051 -2.739 -0.988", "Al 0.127 -1.635 0.367", "O -0.642 -2.124 1.869", "O 1.824 -1.185 0.536", "O -0.662 -0.061 -0.007", "Al -0.238 1.781 -0.310", "O 1.648 1.319 0.006", "F -1.963 2.067 -0.581", "F 0.269 3.446 -0.561", "O -0.139 -1.087 -3.128", "O 0.085 1.380 -2.218", "O -0.411 2.099 1.619", "O -0.872 0.136 3.313", "H -0.802 -3.349 -0.990", "H -0.335 -2.922 2.319", "H 2.488 -1.694 0.052", "H -0.099 -1.751 -2.387", "H 2.258 1.610 -0.690", "H 1.852 0.342 0.195", "H -1.627 -0.122 -0.090", "H 0.591 -1.318 -3.722", "H -0.378 1.944 -2.855", "H -0.005 0.433 -2.549", "H -0.592 1.333 2.250", "H 0.270 2.651 2.033", "H -1.770 0.188 3.674", "H -0.824 -0.742 2.844"], "saddle 1": ["O 0.780 0.264 -2.022", "Al 1.897 -0.663 -1.002", "O 3.605 -0.408 -1.255", "O 1.514 -2.378 -1.290", "O 1.248 -0.200 0.586", "Al -1.437 -1.037 0.709", "O -1.645 0.470 1.921", "F -3.091 -1.503 0.801", "F -0.583 -1.922 1.925", "O -1.415 0.208 -0.686", "O -0.950 -2.385 -0.585", "O 0.357 2.101 1.456", "O -1.697 2.815 -0.229", "H 0.769 0.106 -2.975", "H 3.975 0.460 -1.048", "H 2.080 -3.055 -0.895", "H -1.616 1.174 -0.512", "H -1.761 0.231 2.855", "H -0.919 1.166 1.888", "H 1.510 -0.739 1.344", "H -0.599 0.214 -1.304", "H -1.450 -2.360 -1.416", "H 0.039 -2.482 -0.854", "H 0.905 2.482 2.159", "H 0.840 1.290 1.109", "H -0.896 2.830 0.342", "H -1.459 3.321 -1.021"], "the products' complex": ["O 0.487 1.178 1.073", "Al 2.702 -0.855 -0.868", "O 2.625 0.820 -0.282", "O 4.207 -1.296 -1.641", "O 2.239 -1.844 0.532", "Al -1.151 0.190 0.808", "O -2.035 1.908 0.348", "F -2.664 -0.701 0.490", "F -1.471 0.428 2.526", "O -0.235 -1.484 1.055", "O -0.718 0.144 -1.089", "O -4.473 1.070 -0.327", "O 1.367 -1.020 -2.023", "H 1.338 1.064 0.511", "H 2.833 1.538 -0.894", "H 5.014 -1.297 -1.110", "H -0.701 -2.268 0.724", "H -3.000 1.807 0.113", "H -1.976 2.603 1.022", "H 2.803 -1.842 1.318", "H 0.767 -1.625 0.875", "H -0.764 0.995 -1.550", "H 0.756 1.264 2.000", "H -5.194 1.227 0.302", "H -4.045 0.234 -0.031", "H 1.195 -1.885 -2.419", "H 0.095 -0.354 -1.465"]}, "run_times": ["search by a learned potential (OrbMol-v2) plus a model of solvation (27 atoms): 521 s on 32 vCPUs (AMD EPYC).", "convergence of saddles, with the descents to their ends, by B3LYP-D4 in C-PCM water, in PySCF (27 atoms): 650 s on 8 vCPUs (AMD EPYC).", "relaxation of the lowest candidates by B3LYP-D4 in C-PCM water, in PySCF, 5 runs (15 to 27 atoms): 231 to 451 s each on 8 vCPUs (AMD EPYC, Intel Xeon).", "search by a learned potential (OrbMol-v2) plus a model of solvation, 7 runs (12 to 27 atoms): 74 to 897 s each on 16 vCPUs (AMD EPYC, Intel Xeon).", "vibrations by B3LYP-D4 in C-PCM water, in PySCF, 3 runs (27 atoms): 551 to 706 s each on 32 vCPUs (AMD EPYC, Intel Xeon).", "def2-TZVPD single points in PySCF, in four functionals in SMD water, and in ωB97M-V also in C-PCM and a vacuum, 4 runs (27 atoms): 536 to 937 s each on 8 vCPUs (AMD EPYC, Intel Xeon).", "vibrations by B3LYP-D4 in C-PCM water, in PySCF, 2 runs (15 atoms): 202 to 311 s each on 16 vCPUs (AMD EPYC).", "def2-TZVPD single points in PySCF, in four functionals in SMD water, and in ωB97M-V also in C-PCM and a vacuum, 6 runs (3 to 15 atoms): 18 to 401 s each on 4 vCPUs (AMD EPYC).", "relaxation of the lowest candidates by B3LYP-D4 in C-PCM water, in PySCF, 4 runs (3 to 12 atoms): 17 to 152 s each on 4 vCPUs (AMD EPYC).", "vibrations by B3LYP-D4 in C-PCM water, in PySCF, 4 runs (3 to 12 atoms): 7 to 235 s each on 4 vCPUs (AMD EPYC, Intel Xeon).", "search by a learned potential (OrbMol-v2) plus a model of solvation, 3 runs (3 to 10 atoms): 10 to 229 s each on 4 vCPUs (AMD EPYC)."]}